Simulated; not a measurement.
{"formula": "C26H24Br2CuN4O8", "space_group": "P-1", "property": "effective masses", "method": {"name": "r²SCAN+rVV10 without spin–orbit coupling or phonons, as the bare bands' conductivity masses, averaged over each edge's carriers at 300 K", "program": "The DFT code and BoltzTraP2 26.3.1"}, "notes": ["A carrier's mass is the harmonic mean over directions.", "The distance to the next band is the least at one k-point, among the states within 0.1 eV of the edge.", "A density-of-states mass is that of one band with both spins which would hold as many carriers.", "The moments are held in their order, which a real crystal may have lost at 300 K. Another order, even of nearly the same energy, can halve or double a heavy mass.", "Values are capped at 50 mₑ. A heavier mass is only rough, and the interpolation's noise can make it far too light.", "Coordinates of k are in the reciprocal axes of the conventional cell.", "The remaining notes are on the crystal's structure and ground state.", "r²SCAN binds monovalent Cu in oxides too weakly against divalent Cu and the metal, by about 0.1 eV for each Cu atom in our test against measurement. So it makes Cu₂O unstable against CuO and Cu, though the real one is stable.", "Without a U, the gap in r²SCAN+rVV10 of a compound with moments on an open d shell can be several times too narrow.", "r²SCAN+rVV10 can choose the wrong magnetic order, or give one to a crystal that really has none."], "caution": "Some of these results are doubtful; see the notes after them.", "structure": {"cell": {"a": 7.688, "b": 9.533, "c": 9.8, "alpha": 75.01, "beta": 74.37, "gamma": 84.12}, "sites": [["N", "2i", 0.0005, 0.0818, 0.7925], ["N", "2i", 0.3391, 0.8528, 0.5671], ["H", "2i", 0.0101, 0.7573, 0.6081], ["H", "2i", 0.0654, 0.4978, 0.8067], ["H", "2i", 0.1285, 0.6387, 0.2765], ["H", "2i", 0.256, 0.2725, 0.4774], ["H", "2i", 0.2536, 0.164, 0.7402], ["H", "2i", 0.2542, 0.9927, 0.1704], ["H", "2i", 0.2444, 0.7932, 0.6493], ["H", "2i", 0.2629, 0.8381, 0.9053], ["H", "2i", 0.405, 0.9571, 0.854], ["H", "2i", 0.3916, 0.2278, 0.0558], ["H", "2i", 0.436, 0.8944, 0.5979], ["H", "2i", 0.4161, 0.6389, 0.8571], ["Cu", "1a", 0, 0, 0], ["C", "2i", 0.0093, 0.8027, 0.4949], ["C", "2i", 0.0294, 0.263, 0.0869], ["C", "2i", 0.0769, 0.4721, 0.1818], ["C", "2i", 0.1408, 0.1547, 0.697], ["C", "2i", 0.1404, 0.2145, 0.5522], ["C", "2i", 0.144, 0.9346, 0.2521], ["C", "2i", 0.1502, 0.3549, 0.1213], ["C", "2i", 0.1547, 0.8789, 0.3955], ["C", "2i", 0.1842, 0.5482, 0.2292], ["C", "2i", 0.3194, 0.9114, 0.4331], ["C", "2i", 0.3332, 0.3165, 0.1055], ["C", "2i", 0.3645, 0.5041, 0.217], ["C", "2i", 0.4417, 0.3902, 0.1545], ["O", "2i", 0.1042, 0.1817, 0.0015], ["O", "2i", 0.1363, 0.7328, 0.851], ["O", "2i", 0.3133, 0.9105, 0.9384], ["O", "2i", 0.4318, 0.9945, 0.3397], ["Br", "2i", 0.4896, 0.3983, 0.7106]], "relaxed_in": "r²SCAN+rVV10", "starting_structure": "a measured one from the Crystallography Open Database"}, "values": {"electron_mass_mₑ": "over 50", "electron_masses_by_direction_mₑ": {"along [110]": "over 50", "at 2° from the normal to the ab plane": "over 50", "at 13° from [1−10]": "over 50"}, "electron_density_of_states_mass_mₑ": 13, "effective_density_of_conduction_states_at_300_K_per_cm3": 1.1e+21, "conduction_bottom_at": "zone-boundary point k = (0, 0.5, 0.5)", "distance_to_the_next_conduction_band_of_its_spin_eV": 0.38, "distance_to_the_conduction_bottom_of_the_other_spin_eV": 0.38, "hole_mass_mₑ": "over 50", "hole_masses_by_direction_mₑ": {"at 7° from [111]": "over 50", "at 23° from the normal to the ab plane": "over 50", "at 11° from [1−10]": "over 50"}, "hole_density_of_states_mass_mₑ": 15, "effective_density_of_valence_states_at_300_K_per_cm3": 1.4e+21, "valence_top_at": "Γ", "distance_to_the_next_valence_band_of_its_spin_eV": 0.49, "distance_to_the_valence_top_of_the_other_spin_eV": 0.03}, "ground_state": {"method": "r²SCAN+rVV10", "program": "dft", "energy_above_hull_meV_per_atom": 226, "magnetic_order": "ferromagnetic", "kind_of_order_is_decided_in_this_method": false}, "notes_on_the_results": {"notes": ["Electrons, whose edge lies at the zone-boundary point k = (0, 0.5, 0.5): 160 mₑ along [110], 1600 at 2° from the normal to the ab plane and 5100 at 13° from [1−10], with a harmonic mean of 430. Their density-of-states mass, that of one band with both spins which would hold as many carriers as all their valleys do, is 12.7 mₑ. At the edge's own wavevector, the next band of its spin lies 0.41 eV higher. Among the states within 0.1 eV of the edge, that vertical distance falls to about 0.38 eV. The other spin's edge lies about 0.38 eV higher.", "The valence band comes within 0.02 eV of its top at the zone-boundary point k = (0, 0.5, 0.5) too.", "Holes, whose edge lies at Γ: 93 mₑ at 7° from [111], 210 at 23° from the normal to the ab plane and 1000 at 11° from [1−10], with a harmonic mean of 180. Their band comes within 0.02 eV of that edge at the zone-boundary point k = (0, 0.5, 0.5), where the gap counts as direct. Their density-of-states mass, that of one band with both spins which would hold as many carriers as all their valleys do, is 14.9 mₑ. At the edge's own wavevector, the next band of its spin lies 0.62 eV lower. Among the states within 0.1 eV of the edge, that vertical distance falls to about 0.49 eV. The other spin's edge lies about 0.03 eV lower.", "HSE06 puts the conduction bottom at Γ, so the electrons' masses may differ from these.", "HSE06 puts the valence top at zone-boundary point k = (0, 0.5, 0), so the holes' masses may differ from these.", "The gap of these bands, 1.86 eV, is well under HSE06's, 3.64, but HSE06 can overstate the gaps of such compounds, so either may be the nearer.", "The remaining notes are on the crystal's structure and ground state.", "The magnetic order is undecided, since the lowest states are too close to rank with confidence. The spins lie 7.7 Å or more apart and hardly couple, so they would be paramagnetic at all but the lowest temperatures."], "on_the_method": {"known_error": "We have no test on magnets or on crystals of molecules or on bands as narrow as its electrons' and holes', whose masses depend strongly on the functional, and whose real carriers often hop as small polarons."}}, "run_times": {"this_property": ["r²SCAN+rVV10 single point with band energies, 5 runs (65 atoms, 72 k-points, spin-polarised): from 89 s (bands at 50 k-points) to 9.8 min (bands at 320 k-points) on 16 vCPUs (Intel Xeon), summing to 22 min.", "BoltzTraP2, band interpolation and Boltzmann transport (65 atoms, 5 bands, 70 irreducible k-points): 2 s on 4 vCPUs (AMD EPYC).", "Together these used 5.8 vCPU-hours."]}}